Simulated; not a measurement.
{"material": "amorphous SiO₂/largely crystalline HfO₂ with an oxide layer of 50% Dy and 50% W", "family": "dipole layers between amorphous silica and largely crystalline hafnia", "design": {"dopant": "Dy", "codopant": "W", "share": 50}, "added_cations_1e14_per_cm2": {"Dy": 3.63, "W": 3.63}, "method": "Learned potentials made this structure. NEP89 quenched the two films, and PET-MAD relaxed them, and then, with every mass set to 25 u, melted the middle of the stack at 5000 K, held it at 3200 K for 4.5 ps, cooled it to 1400 K in 9 ps and then to 100 K, and relaxed it. r²SCAN in our DFT code at 500 eV (PAW, Γ point, dipole correction) then relaxed it for up to 12 steps, towards 0.12 eV/Å. Atoms tagged 0 stayed where the potentials put them, and those tagged 2 moved as one body. The undoped stacks' and crystalline oxides' values were calculated beforehand in our DFT code, with the same PAW files. A threshold shift is the vacuum step of a blank, which is the same stack with a layer of HfO₂, less this stack's. The learned potential is poor for open 4f shells, so it melted Y in place of Dy, and only the DFT relaxation tells the two apart. There Dy is trivalent, with its 4f electrons held in the core, so their levels are left out of the gap.", "check_against_measurements": "This method missed its check: for six elements, differences between mean shifts were 0.32 V off, where 0.25 was allowed and predicting no change gives 0.44. That supports a large change's direction, and not its size. The other quantities are unchecked. Measured with Dy alone, in other stacks: about −0.25 V from a 1 nm cap, of which an unknown share reached the interface (Van Elshocht et al., Journal of Vacuum Science and Technology B 27, 209, 2009). No measured shift was compared for W.", "limits": "There is no silicon channel, gate metal or fixed charge, and the layer was put at the interface by hand. The potentials have no explicit long-range electrostatics. PET-MAD's energies favour large dipoles more than r²SCAN's do, so it probably exaggerates differences between layers. The slab's free faces can set its gap. The melt's height is fixed by an assumed volume for each oxide, which the added thickness mostly repeats.", "note": "This is one small glass. Its step scatters from glass to glass by 0.6 to 1.2 V, depending on the layer, so only the mean of many is a prediction. A state's shares are as our DFT code divides it among the atoms, and another division would give other shares.", "caution": "Some of these results are doubtful; see the notes after them.", "zero_of_the_shifts": "The blank only adds HfO₂ to HfO₂, which should shift nothing, yet its vacuum step lies 0.26 ± 0.05 V from that of the stack with no layer, for an unknown cause. So the zero of these shifts is unsure by about that much, and those from the blank were mostly more negative than the measured ones.", "threshold_shift_of_all_cells_V": {"mean": -0.297, "standard_error": 0.073, "cells": 128, "mean_from_the_stack_with_no_layer": -0.032}, "r2SCAN": {"vacuum_step_hafnia_less_silica_eV": -0.977, "slab_gap_eV": 3.353, "highest_filled_state_shares": {"O": 0.95, "Si": 0.0, "Hf": 0.04, "W": 0.0, "Dy": 0.0}, "lowest_empty_state_shares": {"O": 0.38, "Si": 0.0, "Hf": 0.07, "W": 0.55, "Dy": 0.0}, "threshold_shift_V": -0.616, "largest_force_left_eV_per_angstrom": 0.265, "dopants": {"Dy": {"effective_coordination_number": 5.52, "oxygen_bond_angstrom": 2.256, "share_of_its_oxygens_on_Si": 0.32, "share_of_its_oxygens_on_Hf": 0.59}, "W": {"effective_coordination_number": 4.63, "oxygen_bond_angstrom": 1.829, "share_of_its_oxygens_on_Si": 0.05, "share_of_its_oxygens_on_Hf": 0.63}}, "Si_O_Si_bridges": 44, "oxygens_on_one_Si": 8, "O_O_bonds": 0}, "structure_from_the_learned_potentials": {"cell_angstrom": [10.5, 10.5, 30.0], "elements": "O O O Si O O Si O O Si Si Si O O Si Si O Si O Si O Si Si Si O O Si O Si O O O Si Si O O Si O O Si O O Si O O O O O O O O O O Si O Si Si O O Si O O O O O O O O Si O O O O O O O Hf Hf Hf Hf Hf Hf O Hf O Hf O O O O Hf O Hf O O O Hf O O Hf O O O O O O Hf Hf O O O O Hf Hf O O O O O O O O O O Hf O O O O O Hf Hf Hf Hf O Hf O Hf O O O O O Hf O O O O O O W O O O O W O O O O O Dy O O Dy O W Dy W Dy", "tags": "10010000100000111011110111110010001010000100001011110011000110000111010121122221211111121222112222112211111121212121211121222121221122221212122111111111111111111111111111", "positions_angstrom": [[9.703, 10.024, 11.007], [1.394, 6.51, 7.459], [8.62, 4.161, 5.202], [0.571, 6.865, 11.125], [8.257, 10.079, 8.741], [5.277, 7.773, 5.673], [3.845, 8.242, 6.241], [9.301, 0.424, 6.64], [5.008, 8.374, 10.186], [4.896, 7.31, 8.952], [1.675, 0.043, 8.827], [8.517, 4.153, 8.33], [9.757, 8.275, 7.373], [2.667, 0.768, 7.79], [8.227, 9.83, 10.345], [6.228, 1.61, 11.258], [6.462, 2.748, 12.412], [6.628, 7.547, 6.527], [4.334, 5.945, 9.636], [10.083, 9.342, 12.446], [3.801, 2.369, 9.697], [4.826, 8.298, 11.807], [4.367, 3.67, 6.244], [1.497, 0.706, 14.111], [7.78, 8.3, 10.742], [10.05, 5.778, 11.73], [9.641, 4.354, 11.04], [0.662, 8.166, 12.077], [2.022, 5.938, 6.076], [6.277, 7.185, 8.094], [4.785, 0.846, 11.528], [3.202, 4.806, 6.11], [3.911, 0.792, 6.78], [8.727, 9.536, 7.291], [6.359, 2.383, 9.814], [3.847, 7.892, 7.845], [7.533, 7.862, 12.329], [3.892, 2.138, 5.822], [4.679, 3.568, 7.834], [0.535, 7.675, 8.179], [0.061, 2.708, 6.37], [0.468, 3.622, 10.537], [7.195, 4.681, 5.872], [7.486, 8.92, 6.459], [1.434, 8.998, 8.423], [0.747, 5.16, 5.36], [6.115, 8.662, 12.67], [3.81, 9.864, 5.999], [0.052, 7.176, 9.629], [7.296, 0.413, 11.117], [3.527, 9.174, 12.193], [2.495, 1.108, 12.747], [7.202, 4.192, 7.41], [10.064, 4.243, 6.021], [8.998, 3.441, 12.253], [3.586, 5.798, 11.076], [5.148, 2.332, 8.762], [7.341, 6.294, 5.811], [0.371, 0.977, 8.626], [3.322, 0.168, 11.666], [2.296, 0.227, 10.366], [2.702, 7.331, 5.487], [9.688, 4.899, 7.472], [8.979, 2.593, 8.446], [5.714, 4.137, 5.394], [2.06, 6.234, 10.979], [3.79, 4.369, 11.781], [8.52, 4.66, 9.87], [9.943, 1.676, 7.494], [4.409, 6.747, 12.138], [5.21, 1.019, 7.775], [0.215, 10.493, 13.376], [10.012, 0.782, 24.798], [6.762, 8.544, 16.972], [8.166, 4.429, 19.226], [1.263, 3.176, 22.782], [3.015, 4.593, 23.264], [1.262, 1.93, 24.37], [8.268, 7.175, 24.374], [1.824, 9.385, 16.931], [6.514, 4.594, 23.263], [8.169, 2.992, 20.685], [10.131, 9.494, 21.057], [8.434, 8.329, 20.644], [8.634, 7.133, 18.72], [4.721, 2.941, 20.687], [3.01, 1.727, 20.835], [8.274, 8.424, 22.791], [0.024, 9.857, 17.396], [1.264, 5.703, 22.983], [10.015, 9.839, 23.276], [1.266, 8.425, 22.79], [10.123, 5.459, 19.355], [9.957, 6.959, 20.844], [10.018, 8.471, 24.753], [3.014, 8.473, 24.746], [8.264, 1.928, 24.368], [3.012, 3.226, 24.739], [1.167, 6.693, 19.044], [6.332, 5.551, 19.417], [10.013, 3.224, 24.744], [4.763, 0.455, 22.98], [9.978, 4.261, 21.126], [6.547, 9.579, 21.154], [6.664, 7.092, 20.706], [3.011, 7.078, 20.951], [4.77, 8.098, 20.648], [1.27, 8.098, 20.624], [4.766, 5.707, 22.975], [10.045, 2.153, 17.335], [6.511, 3.224, 24.734], [6.805, 3.747, 14.754], [3.012, 9.841, 23.273], [6.451, 0.341, 19.552], [3.019, 6.03, 24.792], [6.444, 4.347, 21.142], [8.266, 0.451, 22.984], [1.144, 3.994, 19.197], [2.978, 0.392, 17.608], [2.128, 9.087, 18.989], [3.013, 0.785, 24.795], [8.229, 9.83, 19.203], [1.262, 0.453, 22.985], [4.761, 3.181, 22.78], [6.513, 9.842, 23.272], [7.791, 1.82, 18.683], [6.515, 6.031, 24.791], [1.276, 1.009, 19.414], [8.27, 3.176, 22.782], [8.266, 5.704, 22.98], [0.558, 3.452, 16.253], [1.147, 2.732, 20.702], [4.762, 1.931, 24.364], [4.767, 7.177, 24.37], [10.014, 6.029, 24.796], [10.015, 4.591, 23.268], [4.89, 4.166, 19.1], [1.266, 7.176, 24.375], [3.038, 4.212, 21.135], [6.516, 8.473, 24.744], [3.016, 9.684, 21.12], [4.765, 8.429, 22.788], [6.511, 0.784, 24.793], [9.765, 0.667, 18.723], [8.07, 1.194, 14.049], [8.882, 7.218, 15.692], [7.197, 6.316, 12.618], [2.467, 4.546, 16.923], [4.129, 5.553, 14.706], [9.771, 1.795, 20.521], [8.115, 2.873, 13.794], [1.239, 2.116, 14.844], [2.139, 10.111, 15.071], [4.765, 9.59, 19.278], [9.897, 4.827, 17.278], [7.824, 7.19, 17.041], [2.371, 7.425, 16.26], [8.773, 8.608, 13.087], [1.246, 5.166, 14.687], [6.864, 5.59, 17.252], [6.509, 1.78, 20.964], [5.652, 4.91, 13.162], [4.695, 1.464, 19.172], [4.768, 6.774, 19.062], [2.976, 5.47, 19.321], [9.337, 3.415, 15.068], [2.607, 5.768, 15.607], [2.343, 2.834, 11.036], [3.11, 0.299, 19.467], [8.094, 3.547, 17.164]]}, "structure_after_r2SCAN": {"cell_angstrom": [10.5, 10.5, 30.0], "elements": "O O O Si O O Si O O Si Si Si O O Si Si O Si O Si O Si Si Si O O Si O Si O O O Si Si O O Si O O Si O O Si O O O O O O O O O O Si O Si Si O O Si O O O O O O O O Si O O O O O O O Hf Hf Hf Hf Hf Hf O Hf O Hf O O O O Hf O Hf O O O Hf O O Hf O O O O O O Hf Hf O O O O Hf Hf O O O O O O O O O O Hf O O O O O Hf Hf Hf Hf O Hf O Hf O O O O O Hf O O O O O O W O O O O W O O O O O Dy O O Dy O W Dy W Dy", "tags": "10010000100000111011110111110010001010000100001011110011000110000111010121122221211111121222112222112211111121212121211121222121221122221212122111111111111111111111111111", "positions_angstrom": [[9.771, 9.934, 10.944], [1.394, 6.51, 7.459], [8.62, 4.161, 5.202], [0.65, 6.784, 11.113], [8.257, 10.079, 8.741], [5.277, 7.773, 5.673], [3.845, 8.242, 6.241], [9.301, 0.424, 6.64], [5.044, 8.357, 10.186], [4.896, 7.31, 8.952], [1.675, 0.043, 8.827], [8.517, 4.153, 8.33], [9.757, 8.275, 7.373], [2.667, 0.768, 7.79], [8.281, 9.758, 10.32], [6.292, 1.531, 11.166], [6.579, 2.649, 12.299], [6.628, 7.547, 6.527], [4.385, 5.928, 9.619], [10.155, 9.267, 12.388], [3.821, 2.353, 9.718], [4.894, 8.243, 11.812], [4.367, 3.67, 6.244], [1.634, 0.479, 14.008], [7.835, 8.234, 10.699], [10.134, 5.687, 11.707], [9.737, 4.292, 10.959], [0.743, 8.092, 12.059], [2.022, 5.938, 6.076], [6.277, 7.185, 8.094], [4.861, 0.774, 11.443], [3.202, 4.806, 6.11], [3.911, 0.792, 6.78], [8.727, 9.536, 7.291], [6.407, 2.338, 9.745], [3.847, 7.892, 7.845], [7.61, 7.791, 12.284], [3.892, 2.138, 5.822], [4.679, 3.568, 7.834], [0.535, 7.675, 8.179], [0.061, 2.708, 6.37], [0.572, 3.633, 10.379], [7.195, 4.681, 5.872], [7.486, 8.92, 6.459], [1.434, 8.998, 8.423], [0.747, 5.16, 5.36], [6.202, 8.591, 12.652], [3.81, 9.864, 5.999], [0.107, 7.135, 9.63], [7.359, 0.345, 11.069], [3.603, 9.136, 12.174], [2.587, 1.037, 12.692], [7.202, 4.192, 7.41], [10.064, 4.243, 6.021], [9.15, 3.254, 12.091], [3.678, 5.753, 11.074], [5.148, 2.332, 8.762], [7.341, 6.294, 5.811], [0.371, 0.977, 8.626], [3.4, 0.11, 11.592], [2.337, 0.168, 10.338], [2.702, 7.331, 5.487], [9.688, 4.899, 7.472], [8.979, 2.593, 8.446], [5.714, 4.137, 5.394], [2.143, 6.16, 10.969], [3.944, 4.308, 11.718], [8.551, 4.653, 9.867], [9.943, 1.676, 7.494], [4.49, 6.691, 12.142], [5.21, 1.019, 7.775], [0.264, 10.477, 13.264], [9.997, 0.09, 24.329], [6.829, 7.851, 16.445], [8.15, 3.784, 18.824], [1.248, 2.484, 22.313], [3.0, 3.901, 22.794], [1.248, 1.238, 23.901], [8.253, 6.483, 23.904], [1.787, 8.82, 16.492], [6.5, 3.902, 22.794], [8.124, 2.293, 20.225], [10.118, 8.853, 20.483], [8.395, 7.649, 20.182], [8.724, 6.52, 18.29], [4.701, 2.278, 20.233], [3.012, 1.024, 20.423], [8.259, 7.732, 22.321], [-0.017, 9.244, 16.971], [1.249, 5.011, 22.514], [10.0, 9.147, 22.807], [1.251, 7.733, 22.321], [10.066, 4.854, 18.972], [9.931, 6.305, 20.465], [10.003, 7.779, 24.283], [2.999, 7.781, 24.277], [8.249, 1.236, 23.899], [2.997, 2.534, 24.269], [1.144, 6.006, 18.635], [6.299, 4.882, 18.951], [9.998, 2.532, 24.274], [4.748, -0.237, 22.51], [10.058, 3.589, 20.635], [6.513, 8.884, 20.696], [6.658, 6.416, 20.225], [3.002, 6.387, 20.48], [4.744, 7.431, 20.18], [1.276, 7.434, 20.162], [4.751, 5.015, 22.506], [9.962, 1.521, 17.154], [6.496, 2.532, 24.265], [7.076, 3.445, 14.627], [2.997, 9.149, 22.803], [6.418, -0.321, 19.128], [3.004, 5.338, 24.322], [6.41, 3.664, 20.677], [8.251, -0.241, 22.515], [1.165, 3.204, 18.552], [2.922, -0.163, 17.211], [2.142, 8.416, 18.507], [2.998, 0.093, 24.325], [8.15, 9.134, 18.741], [1.247, -0.239, 22.516], [4.746, 2.489, 22.31], [6.498, 9.15, 22.802], [7.734, 1.169, 18.333], [6.5, 5.339, 24.321], [1.25, 0.306, 19.052], [8.255, 2.484, 22.313], [8.251, 5.012, 22.51], [0.69, 2.859, 16.436], [1.153, 2.058, 20.24], [4.747, 1.239, 23.895], [4.752, 6.485, 23.9], [10.0, 5.337, 24.326], [10.0, 3.898, 22.798], [4.868, 3.495, 18.64], [1.251, 6.484, 23.905], [2.965, 3.513, 20.63], [6.502, 7.781, 24.274], [2.998, 8.969, 20.661], [4.75, 7.737, 22.318], [6.496, 0.092, 24.323], [9.735, -0.08, 18.415], [8.063, 0.868, 13.765], [8.88, 6.425, 15.182], [7.308, 6.239, 12.525], [2.474, 4.182, 16.474], [4.486, 5.202, 14.63], [9.756, 1.133, 20.155], [8.318, 2.547, 13.612], [1.521, 1.758, 14.954], [2.213, 9.682, 14.723], [4.742, 8.926, 18.806], [9.844, 4.284, 16.938], [7.906, 6.52, 16.596], [2.35, 6.971, 15.721], [8.856, 8.532, 13.038], [1.77, 4.817, 13.819], [6.896, 4.976, 16.884], [6.473, 1.094, 20.568], [5.891, 4.729, 13.021], [4.679, 0.804, 18.74], [4.749, 6.124, 18.595], [2.976, 4.819, 18.836], [9.595, 2.812, 14.864], [2.779, 5.338, 15.112], [2.388, 2.852, 11.099], [3.105, -0.358, 19.029], [8.101, 2.895, 16.767]]}, "notes_on_the_results": {"known_limit": "Where our DFT code holds a lanthanide's 4f shell in the core, it uses pslibrary's PAW files with an added f projector. That projector was set by agreement with VASP, so a repeat in VASP isn't wholly independent. "}, "run_times": ["melt and quench of 2 cells with the learned potential PET-MAD, 64 runs (170 atoms): 2,054 to 5,430 s each on 4 vCPUs (AMD EPYC, Intel Xeon).", "r²SCAN relaxation in our DFT code, 128 runs (170 atoms): 115 to 960 s each on 16 vCPUs (AMD EPYC, Intel Xeon).", "HSE06 single point in our DFT code, 4 runs (170 atoms): 704 to 1,156 s each on 16 vCPUs (AMD EPYC, Intel Xeon)."]}